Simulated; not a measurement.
{"subject": "A step of wet etching: the Si–N bond of Si(NH₂)(OH)₂–N(SiH₃)₂, attacked in water by HO₂⁻, keeping its O–O bond, with 3 further water molecules", "context": "The cluster is a free molecule that stands for one site of silicon nitride, with no lattice to hold it. The etchant is met in the SC-1 clean. Clusters and etchants are crossed systematically, so this needn't be a workable etch, and one step's rate isn't a film's etch rate.", "cluster_smiles": "N[Si:1](O)(O)[N:2]([SiH3])[SiH3]", "etchant_smiles": "[O-:3]O", "numbered_atoms": "1 is the centre, 2 leaves it, and 3 or an atom like it attacks. Protons on N, O, S and halogens are free to move, so the names are of the starting forms.", "total_charge": -1, "method": {"search": "A learned potential (OrbMol-v2), with a correction for the solvent that we fitted to DFT, searched at random for the complexes, intermediates and saddles, with protons passing directly or by way of the other molecules. It kept only paths on which the named etchant breaks the named bond, though a water may bind the centre too, and which leave the cluster's other bonds whole. So an attack by another of the molecules, on another bond or on a capping group may be faster. Most of that search ran on a quicker network that we taught to copy the potential, which then refined the lowest. All structures are closed shells, so no path by way of radicals, or of the solid's own electrons and holes, was searched.", "structures_and_vibrations": "B3LYP-D4 in PySCF, in a C-PCM continuum of water with SMD's radii (but at least 2 Å for metals), then converged the lowest candidates, followed each saddle downhill to both its ends by relaxations in short steps, and gave the vibrations, by differences of its forces. Its basis is def2-SVP on H to F, and def2-TZVP on heavier atoms without the main groups' f functions, with diffuse functions on N, chalcogens and halogens. Every structure, vibration and energy here is from DFT or beyond. ", "energies": "Final energies are single points by PySCF, in the def2-TZVPD basis with density fitting, in SMD's continuum of water at 25 °C, with SMD18's radii for Br and I and at least 2 Å for each metal. Elements past Kr have def2's scalar-relativistic core potentials, and there is no other relativity, no spin–orbit coupling and no counterpoise correction. The second continuum is C-PCM, with 1.2 times the van der Waals radii (1.32 Å for H, and at least 2.4 Å for metals) and no surface tensions. The values in a vacuum are on the same structures. There most ions with two or more negative charges don't bind their last electrons, which only the basis holds in. CCSD(T) is a composite estimate of its basis limit in a vacuum, with ωB97M-V's solvation energy added: Hartree–Fock in quadruple zeta, MP2's correlation extrapolated from triple and quadruple zeta (both by PySCF), and Psi4's DLPNO-CCSD(T) less its local MP2 in triple zeta, with its normal cut-offs, but for a tight one on pairs and looser ones on triples. The bases are jun-cc-pV(n+d)Z for H, B to F and Al to Cl, cc-pwCVnZ for the d block, and aug-cc-pwCVnZ less its highest diffuse shell for the heavier p block, with core potentials from Cu on. The d block's outer cores and the heavier p block's d shells are correlated, and other cores are frozen. On 14 small reactions of ours, the local approximation was 0.014 eV (0.6% of their mean size) from canonical CCSD(T) on average, and at most 0.04 eV (3%), and bound every complex a little too weakly.", "charges_and_bond_orders": "Charges, Wiberg's bond orders (both in intrinsic atomic orbitals) and frontier levels are ωB97M-V's in SMD. Atoms are numbered by their lines in that point's own structure, and angles are in degrees.", "free_energies": "A free energy adds to each method's energy the zero-point and thermal terms of a rigid rotor and harmonic oscillator, with Grimme's free-rotor entropy for soft modes, at 1 mol/L. Each state is the lowest arrangement that was found for it, with no symmetry number or entropy of conformers, so values are for one bond. Changes of conformer and of hydrogen bonds, the moves of protons away from an intermediate's centre or within the reactants' and products' complexes, and a metal's uptake of water are all taken to be fast.", "barriers_and_rates": "The barrier is the largest rise in free energy along the path, from the separate reactants, their complex, or any intermediate that is reached before that rise's top. B3LYP-D4, with estimated thermal terms, judges which minima off the path are so reached. But where such a minimum seemed deep enough to raise the barrier, and its way in lay within about 30 kJ/mol of that top, ωB97M-V at 25 °C settles it for all methods. Every method's barrier is along the path that is lowest by ωB97M-V, which needn't be its own lowest. Rates are Eyring's, with no tunnelling or recrossing. The continuum is that of pure water at 25 °C at every temperature, which is a rough stand-in for a hot or concentrated bath, and its own entropy is counted in the energy. Bringing molecules together costs a gas's entropy here, so a barrier from the separate reactants probably grows too fast with temperature, by roughly 15 kJ/mol in 100 K, and these rates give no reliable activation energy."}, "known_errors": "These calculations missed their check against measurements, in every method. On 31 measured rates of molecules in water, ωB97M-V's barriers are 13 kJ/mol (17%) off on average, which is over a hundredfold in rate. It orders 49 of 53 clearly different pairs of molecules' rates rightly, but its differences are about as far off as the measured ones are large. Against 19 etch rates of Si, Ge and their compounds, each taken as one site's barrier, it's 27 kJ/mol (30%) off, and orders only 16 of 21 clear pairs rightly, so it doesn't predict selectivities. Its 22 activation energies are 30 kJ/mol (51%) too low on average. No molecule tested an oxidation, fluoride's attack on Si, or any bond of Si or Ge but Si–O, and nothing tested HfO₂, ZrO₂, a low-k film or any III–V compound but AlN. For Si–N bonds, ωB97M-V's barriers are 38 kJ/mol (40%) too low on average against six etch rates of silicon nitride, and they wrongly make it faster than silica in dilute HF. In our own tests, three new searches in place of the one, with an earlier and less thorough way of following them up, moved 102 barriers by 4 kJ/mol (6%) on average, 13 of them by over 10, and by at most 26. Converging and vibrating the structures again in a triple-zeta basis on every atom moved 21 smaller cases' barriers by 1.2 kJ/mol (1.4%) on average, and by at most 4. The forces leave out the grid's response. Adding it, on a finer grid, moved 34 structures' free energies by 0.3 kJ/mol on average (0.4% of a typical barrier), and by at most 3.", "separate_reactants": {"about": "The zero of every level is the cluster alone at 1 mol/L, and the etchant together with its waters at 1 mol/L, each in the continuum. The etchant's waters are arranged as in a further search, for forms with fewer hydrogen bonds, whose softer vibrations lower the free energy. ", "cluster": {"centre": "Si2", "centre's_charge": 1.84, "centre's_neighbours": [{"atoms": "Si2–N5", "group": "N(Si)(Si), which leaves", "length_ang": 1.724, "bond_order": 0.73, "charge": -1.34, "hydrogen_bonds_accepted": 0}, {"atoms": "Si2–N1", "group": "NH₂", "length_ang": 1.697, "bond_order": 0.83, "charge": -1.05, "hydrogen_bonds_accepted": 0, "angle_from_the_leaving_atom": 110}, {"atoms": "Si2–O3", "group": "OH", "length_ang": 1.65, "bond_order": 0.74, "charge": -0.91, "hydrogen_bonds_accepted": 0, "angle_from_the_leaving_atom": 115}, {"atoms": "Si2–O4", "group": "OH", "length_ang": 1.653, "bond_order": 0.73, "charge": -0.9, "hydrogen_bonds_accepted": 0, "angle_from_the_leaving_atom": 102}], "highest_filled_eV": -9.826, "lowest_empty_eV": 0.737}, "etchant_with_its_waters": {"molecules": "HO₂⁻ + 3 H₂O", "highest_filled_eV": -8.871, "imaginary_modes_counted_as_real_per_cm": ["54i"]}}, "mechanism": "associative: the centre takes a new group, and the bond breaks afterwards", "lowest_path_found": [{"point": "the reactants' complex", "molecules": "Si₃H₉N₂O₂⁻ + H₂O₂ + 3 H₂O", "free_energy_at_25_C_kJ_per_mol": {"ωB97M-V": 1.6, "PBE0-D3(BJ)": -4.4, "r²SCAN-D4": -6.4, "LC-ωPBE-D3(BJ)": 3.6, "ωB97M-V in C-PCM": -1.8}, "energy_without_thermal_terms_by_ωB97M-V_kJ_per_mol": -79.6, "centre": "Si2", "centre's_charge": 1.79, "centre's_neighbours": [{"atoms": "Si2–N5", "group": "N(Si)(Si), which leaves", "length_ang": 1.752, "bond_order": 0.67, "charge": -1.34, "hydrogen_bonds_accepted": 0}, {"atoms": "Si2–N1", "group": "NH₂", "length_ang": 1.717, "bond_order": 0.79, "charge": -1.05, "hydrogen_bonds_accepted": 0, "angle_from_the_leaving_atom": 105}, {"atoms": "Si2–O3", "group": "OH", "length_ang": 1.668, "bond_order": 0.7, "charge": -0.93, "hydrogen_bonds_accepted": 0, "angle_from_the_leaving_atom": 104}, {"atoms": "Si2–O4", "group": "O", "length_ang": 1.605, "bond_order": 0.89, "charge": -1.03, "hydrogen_bonds_accepted": 3, "angle_from_the_leaving_atom": 114}]}, {"point": "saddle 1", "what": "Between the two ends of its descents, Si2–O12 forms.", "unstable_mode_per_cm": "146i", "that_mode_mostly_changes": ["Si2–O12"], "free_energy_at_25_C_kJ_per_mol": {"ωB97M-V": 55.6, "PBE0-D3(BJ)": 54.7, "r²SCAN-D4": 47.1, "LC-ωPBE-D3(BJ)": 61.2, "ωB97M-V in C-PCM": 50.0}, "energy_without_thermal_terms_by_ωB97M-V_kJ_per_mol": -28.2, "centre": "Si2", "centre's_charge": 1.8, "centre's_neighbours": [{"atoms": "Si2–N5", "group": "N(Si)(Si), which leaves", "length_ang": 1.768, "bond_order": 0.66, "charge": -1.33, "hydrogen_bonds_accepted": 0}, {"atoms": "Si2–N1", "group": "NH₂", "length_ang": 1.738, "bond_order": 0.75, "charge": -1.0, "hydrogen_bonds_accepted": 1, "angle_from_the_leaving_atom": 103}, {"atoms": "Si2–O3", "group": "OH", "length_ang": 1.661, "bond_order": 0.72, "charge": -0.9, "hydrogen_bonds_accepted": 0, "angle_from_the_leaving_atom": 99}, {"atoms": "Si2–O4", "group": "OH", "length_ang": 1.651, "bond_order": 0.73, "charge": -0.91, "hydrogen_bonds_accepted": 0, "angle_from_the_leaving_atom": 99}, {"atoms": "Si2–O12", "group": "OH", "length_ang": 2.442, "bond_order": 0.19, "charge": -0.89, "hydrogen_bonds_accepted": 2, "angle_from_the_leaving_atom": 178}]}, {"point": "intermediate 1", "what": "an adduct", "molecules": "Si₃H₁₁N₂O₃⁻ + H₂O₂ + 2 H₂O", "free_energy_at_25_C_kJ_per_mol": {"ωB97M-V": 32.9, "PBE0-D3(BJ)": 34.3, "r²SCAN-D4": 28.1, "LC-ωPBE-D3(BJ)": 37.8, "ωB97M-V in C-PCM": 28.8}, "energy_without_thermal_terms_by_ωB97M-V_kJ_per_mol": -65.7, "centre": "Si2", "centre's_charge": 1.77, "centre's_neighbours": [{"atoms": "Si2–N5", "group": "N(Si)(Si), which leaves", "length_ang": 1.78, "bond_order": 0.66, "charge": -1.33, "hydrogen_bonds_accepted": 0}, {"atoms": "Si2–N1", "group": "NH₂", "length_ang": 1.766, "bond_order": 0.71, "charge": -0.99, "hydrogen_bonds_accepted": 1, "angle_from_the_leaving_atom": 121}, {"atoms": "Si2–O3", "group": "OH", "length_ang": 1.695, "bond_order": 0.69, "charge": -0.92, "hydrogen_bonds_accepted": 0, "angle_from_the_leaving_atom": 117}, {"atoms": "Si2–O4", "group": "OH", "length_ang": 1.817, "bond_order": 0.5, "charge": -0.88, "hydrogen_bonds_accepted": 1, "angle_from_the_leaving_atom": 92}, {"atoms": "Si2–O12", "group": "OH", "length_ang": 1.787, "bond_order": 0.52, "charge": -0.89, "hydrogen_bonds_accepted": 1, "angle_from_the_leaving_atom": 93}]}, {"point": "saddle 2", "what": "Between the two ends of its descents, H27 moves from O8 to N1.", "unstable_mode_per_cm": "883i", "that_mode_mostly_changes": ["O8–H27", "N1–H27"], "free_energy_at_25_C_kJ_per_mol": {"ωB97M-V": 46.8, "PBE0-D3(BJ)": 41.6, "r²SCAN-D4": 32.3, "LC-ωPBE-D3(BJ)": 47.3, "ωB97M-V in C-PCM": 46.6}, "energy_without_thermal_terms_by_ωB97M-V_kJ_per_mol": -42.5, "centre": "Si2", "centre's_charge": 1.79, "centre's_neighbours": [{"atoms": "Si2–N5", "group": "N(Si)(Si), which leaves", "length_ang": 1.765, "bond_order": 0.69, "charge": -1.32, "hydrogen_bonds_accepted": 0}, {"atoms": "Si2–N1", "group": "NH₃", "length_ang": 1.829, "bond_order": 0.59, "charge": -0.88, "hydrogen_bonds_accepted": 0, "angle_from_the_leaving_atom": 117}, {"atoms": "Si2–O3", "group": "OH", "length_ang": 1.689, "bond_order": 0.71, "charge": -0.91, "hydrogen_bonds_accepted": 0, "angle_from_the_leaving_atom": 120}, {"atoms": "Si2–O4", "group": "OH", "length_ang": 1.78, "bond_order": 0.54, "charge": -0.9, "hydrogen_bonds_accepted": 1, "angle_from_the_leaving_atom": 94}, {"atoms": "Si2–O12", "group": "OH", "length_ang": 1.783, "bond_order": 0.53, "charge": -0.89, "hydrogen_bonds_accepted": 1, "angle_from_the_leaving_atom": 94}], "other_changing_bonds": [{"atoms": "N1–H27", "length_ang": 1.261, "bond_order": 0.46}, {"atoms": "O8–H27", "length_ang": 1.252, "bond_order": 0.4}]}, {"point": "intermediate 2", "what": "an adduct", "molecules": "Si₃H₁₂N₂O₃ + HO₂⁻ + 2 H₂O", "free_energy_at_25_C_kJ_per_mol": {"ωB97M-V": 24.8, "PBE0-D3(BJ)": 25.7, "r²SCAN-D4": 13.8, "LC-ωPBE-D3(BJ)": 31.1, "ωB97M-V in C-PCM": 23.5}, "energy_without_thermal_terms_by_ωB97M-V_kJ_per_mol": -71.5, "centre": "Si2", "centre's_charge": 1.81, "centre's_neighbours": [{"atoms": "Si2–N5", "group": "N(Si)(Si), which leaves", "length_ang": 1.834, "bond_order": 0.59, "charge": -1.33, "hydrogen_bonds_accepted": 0}, {"atoms": "Si2–N1", "group": "NH₃", "length_ang": 2.078, "bond_order": 0.36, "charge": -0.76, "hydrogen_bonds_accepted": 0, "angle_from_the_leaving_atom": 176}, {"atoms": "Si2–O3", "group": "OH", "length_ang": 1.682, "bond_order": 0.71, "charge": -0.91, "hydrogen_bonds_accepted": 0, "angle_from_the_leaving_atom": 95}, {"atoms": "Si2–O4", "group": "OH", "length_ang": 1.676, "bond_order": 0.69, "charge": -0.89, "hydrogen_bonds_accepted": 1, "angle_from_the_leaving_atom": 92}, {"atoms": "Si2–O12", "group": "OH", "length_ang": 1.66, "bond_order": 0.7, "charge": -0.97, "hydrogen_bonds_accepted": 0, "angle_from_the_leaving_atom": 96}]}, {"point": "saddle 3", "what": "Between the two ends of its descents, Si2–O8 forms.", "unstable_mode_per_cm": "108i", "that_mode_mostly_changes": ["Si2–O8"], "free_energy_at_25_C_kJ_per_mol": {"ωB97M-V": 51.9, "PBE0-D3(BJ)": 57.8, "r²SCAN-D4": 45.0, "LC-ωPBE-D3(BJ)": 56.9, "ωB97M-V in C-PCM": 53.9}, "energy_without_thermal_terms_by_ωB97M-V_kJ_per_mol": -43.7, "centre": "Si2", "centre's_charge": 1.78, "centre's_neighbours": [{"atoms": "Si2–N5", "group": "N(Si)(Si), which leaves", "length_ang": 1.792, "bond_order": 0.62, "charge": -1.33, "hydrogen_bonds_accepted": 0}, {"atoms": "Si2–N1", "group": "NH₃", "length_ang": 1.96, "bond_order": 0.44, "charge": -0.74, "hydrogen_bonds_accepted": 0, "angle_from_the_leaving_atom": 93}, {"atoms": "Si2–O3", "group": "OH", "length_ang": 1.727, "bond_order": 0.62, "charge": -0.88, "hydrogen_bonds_accepted": 1, "angle_from_the_leaving_atom": 101}, {"atoms": "Si2–O4", "group": "OH", "length_ang": 1.739, "bond_order": 0.62, "charge": -0.9, "hydrogen_bonds_accepted": 1, "angle_from_the_leaving_atom": 101}, {"atoms": "Si2–O8", "group": "O(O)", "length_ang": 2.599, "bond_order": 0.14, "charge": -0.55, "hydrogen_bonds_accepted": 2, "angle_from_the_leaving_atom": 171}, {"atoms": "Si2–O12", "group": "OH", "length_ang": 1.704, "bond_order": 0.65, "charge": -0.91, "hydrogen_bonds_accepted": 0, "angle_from_the_leaving_atom": 103}]}, {"point": "intermediate 3", "what": "an adduct", "molecules": "Si₃H₁₃N₂O₅⁻ + 2 H₂O", "free_energy_at_25_C_kJ_per_mol": {"ωB97M-V": 11.2, "PBE0-D3(BJ)": 20.6, "r²SCAN-D4": 6.3, "LC-ωPBE-D3(BJ)": 17.2, "ωB97M-V in C-PCM": 9.9}, "energy_without_thermal_terms_by_ωB97M-V_kJ_per_mol": -86.5, "centre": "Si2", "centre's_charge": 1.74, "centre's_neighbours": [{"atoms": "Si2–N5", "group": "N(Si)(Si), which leaves", "length_ang": 1.854, "bond_order": 0.57, "charge": -1.32, "hydrogen_bonds_accepted": 0}, {"atoms": "Si2–N1", "group": "NH₃", "length_ang": 1.993, "bond_order": 0.41, "charge": -0.74, "hydrogen_bonds_accepted": 0, "angle_from_the_leaving_atom": 89}, {"atoms": "Si2–O3", "group": "OH", "length_ang": 1.778, "bond_order": 0.54, "charge": -0.89, "hydrogen_bonds_accepted": 1, "angle_from_the_leaving_atom": 93}, {"atoms": "Si2–O4", "group": "OH", "length_ang": 1.769, "bond_order": 0.57, "charge": -0.9, "hydrogen_bonds_accepted": 1, "angle_from_the_leaving_atom": 95}, {"atoms": "Si2–O8", "group": "O(O)", "length_ang": 1.866, "bond_order": 0.47, "charge": -0.54, "hydrogen_bonds_accepted": 1, "angle_from_the_leaving_atom": 174}, {"atoms": "Si2–O12", "group": "OH", "length_ang": 1.75, "bond_order": 0.56, "charge": -0.92, "hydrogen_bonds_accepted": 0, "angle_from_the_leaving_atom": 93}]}, {"point": "saddle 4", "what": "Between the two ends of its descents, H23 moves from O9 to N5.", "unstable_mode_per_cm": "192i", "that_mode_mostly_changes": ["O9–H23", "N5–H23"], "free_energy_at_25_C_kJ_per_mol": {"ωB97M-V": 49.7, "PBE0-D3(BJ)": 54.2, "r²SCAN-D4": 37.1, "LC-ωPBE-D3(BJ)": 51.4, "ωB97M-V in C-PCM": 55.2}, "energy_without_thermal_terms_by_ωB97M-V_kJ_per_mol": -39.4, "note": "By ωB97M-V, with the thermal terms, it lies under a neighbouring minimum, and so is no barrier from that side.", "centre": "Si2", "centre's_charge": 1.76, "centre's_neighbours": [{"atoms": "Si2–N5", "group": "NH(Si)(Si), which leaves", "length_ang": 1.998, "bond_order": 0.41, "charge": -1.17, "hydrogen_bonds_accepted": 0}, {"atoms": "Si2–N1", "group": "NH₃", "length_ang": 1.979, "bond_order": 0.42, "charge": -0.75, "hydrogen_bonds_accepted": 0, "angle_from_the_leaving_atom": 171}, {"atoms": "Si2–O3", "group": "OH", "length_ang": 1.741, "bond_order": 0.59, "charge": -0.96, "hydrogen_bonds_accepted": 0, "angle_from_the_leaving_atom": 97}, {"atoms": "Si2–O4", "group": "OH", "length_ang": 1.749, "bond_order": 0.58, "charge": -0.94, "hydrogen_bonds_accepted": 0, "angle_from_the_leaving_atom": 89}, {"atoms": "Si2–O8", "group": "O(O)", "length_ang": 1.812, "bond_order": 0.53, "charge": -0.57, "hydrogen_bonds_accepted": 1, "angle_from_the_leaving_atom": 87}, {"atoms": "Si2–O12", "group": "OH", "length_ang": 1.753, "bond_order": 0.56, "charge": -0.93, "hydrogen_bonds_accepted": 0, "angle_from_the_leaving_atom": 90}], "other_changing_bonds": [{"atoms": "N5–H23", "length_ang": 1.149, "bond_order": 0.57}, {"atoms": "O9–H23", "length_ang": 1.398, "bond_order": 0.27}], "other_imaginary_modes_counted_as_real_per_cm": ["23i"]}, {"point": "intermediate 4", "what": "an adduct", "molecules": "Si₃H₁₃N₂O₅⁻ + 2 H₂O", "free_energy_at_25_C_kJ_per_mol": {"ωB97M-V": 51.7, "PBE0-D3(BJ)": 60.1, "r²SCAN-D4": 43.0, "LC-ωPBE-D3(BJ)": 56.3, "ωB97M-V in C-PCM": 62.8}, "energy_without_thermal_terms_by_ωB97M-V_kJ_per_mol": -42.5, "centre": "Si2", "centre's_charge": 1.78, "centre's_neighbours": [{"atoms": "Si2–N5", "group": "NH(Si)(Si), which leaves", "length_ang": 2.117, "bond_order": 0.33, "charge": -1.1, "hydrogen_bonds_accepted": 0}, {"atoms": "Si2–N1", "group": "NH₃", "length_ang": 1.984, "bond_order": 0.41, "charge": -0.75, "hydrogen_bonds_accepted": 0, "angle_from_the_leaving_atom": 179}, {"atoms": "Si2–O3", "group": "OH", "length_ang": 1.734, "bond_order": 0.59, "charge": -0.93, "hydrogen_bonds_accepted": 0, "angle_from_the_leaving_atom": 89}, {"atoms": "Si2–O4", "group": "OH", "length_ang": 1.751, "bond_order": 0.57, "charge": -0.92, "hydrogen_bonds_accepted": 0, "angle_from_the_leaving_atom": 88}, {"atoms": "Si2–O8", "group": "O(O)", "length_ang": 1.788, "bond_order": 0.55, "charge": -0.59, "hydrogen_bonds_accepted": 1, "angle_from_the_leaving_atom": 88}, {"atoms": "Si2–O12", "group": "OH", "length_ang": 1.711, "bond_order": 0.63, "charge": -0.98, "hydrogen_bonds_accepted": 0, "angle_from_the_leaving_atom": 90}]}, {"point": "saddle 5", "what": "Between the two ends of its descents, Si2–N5 breaks.", "unstable_mode_per_cm": "98i", "that_mode_mostly_changes": ["Si2–N5"], "free_energy_at_25_C_kJ_per_mol": {"ωB97M-V": 53.5, "PBE0-D3(BJ)": 62.3, "r²SCAN-D4": 44.2, "LC-ωPBE-D3(BJ)": 60.0, "ωB97M-V in C-PCM": 64.9}, "energy_without_thermal_terms_by_ωB97M-V_kJ_per_mol": -40.3, "centre": "Si2", "centre's_charge": 1.79, "centre's_neighbours": [{"atoms": "Si2–N5", "group": "NH(Si)(Si), which leaves", "length_ang": 2.354, "bond_order": 0.22, "charge": -1.13, "hydrogen_bonds_accepted": 0}, {"atoms": "Si2–N1", "group": "NH₃", "length_ang": 1.952, "bond_order": 0.43, "charge": -0.75, "hydrogen_bonds_accepted": 0, "angle_from_the_leaving_atom": 178}, {"atoms": "Si2–O3", "group": "OH", "length_ang": 1.72, "bond_order": 0.61, "charge": -0.93, "hydrogen_bonds_accepted": 0, "angle_from_the_leaving_atom": 87}, {"atoms": "Si2–O4", "group": "OH", "length_ang": 1.737, "bond_order": 0.6, "charge": -0.92, "hydrogen_bonds_accepted": 0, "angle_from_the_leaving_atom": 87}, {"atoms": "Si2–O8", "group": "O(O)", "length_ang": 1.776, "bond_order": 0.56, "charge": -0.59, "hydrogen_bonds_accepted": 1, "angle_from_the_leaving_atom": 86}, {"atoms": "Si2–O12", "group": "OH", "length_ang": 1.701, "bond_order": 0.66, "charge": -0.98, "hydrogen_bonds_accepted": 0, "angle_from_the_leaving_atom": 87}]}, {"point": "the products' complex", "molecules": "SiH₆NO₅⁻ + Si₂H₇N + 2 H₂O", "free_energy_at_25_C_kJ_per_mol": {"ωB97M-V": -18.0, "PBE0-D3(BJ)": -12.0, "r²SCAN-D4": -32.1, "LC-ωPBE-D3(BJ)": -10.0, "ωB97M-V in C-PCM": -14.3}, "energy_without_thermal_terms_by_ωB97M-V_kJ_per_mol": -111.6, "centre": "Si2", "centre's_charge": 1.84, "centre's_neighbours": [{"atoms": "Si2–N5", "group": "NH(Si)(Si), which leaves", "length_ang": 3.857, "bond_order": 0, "charge": -1.19, "hydrogen_bonds_accepted": 0}, {"atoms": "Si2–N1", "group": "NH₃", "length_ang": 1.993, "bond_order": 0.39, "charge": -0.76, "hydrogen_bonds_accepted": 0}, {"atoms": "Si2–O3", "group": "OH", "length_ang": 1.672, "bond_order": 0.7, "charge": -0.93, "hydrogen_bonds_accepted": 0}, {"atoms": "Si2–O4", "group": "OH", "length_ang": 1.672, "bond_order": 0.71, "charge": -0.94, "hydrogen_bonds_accepted": 0}, {"atoms": "Si2–O8", "group": "O(O)", "length_ang": 1.75, "bond_order": 0.59, "charge": -0.64, "hydrogen_bonds_accepted": 0}, {"atoms": "Si2–O12", "group": "OH", "length_ang": 1.685, "bond_order": 0.68, "charge": -0.93, "hydrogen_bonds_accepted": 0}]}], "barrier": {"at_25_C_kJ_per_mol": {"ωB97M-V": 55.6, "PBE0-D3(BJ)": 66.7, "r²SCAN-D4": 53.5, "LC-ωPBE-D3(BJ)": 61.2, "ωB97M-V in C-PCM": 66.8}, "range_over_the_methods_kJ_per_mol": 13.3, "that_range_as_percent_of_ωB97M-V's_barrier": 24, "by_ωB97M-V_it_runs": "from the separate reactants to saddle 1", "its_parts_by_ωB97M-V_kJ_per_mol": {"energy_in_a_vacuum": -114.8, "the_continuum": 86.7, "zero_point_energy": 17.4, "thermal_enthalpy": -8.5, "minus_T_times_entropy": 74.8}, "the_same_rise_by_the_structures'_B3LYP-D4_kJ_per_mol": 61.4}, "rates": [{"celsius": 25, "barrier_by_ωB97M-V_kJ_per_mol": 55.6, "log10_of_the_rate_per_second_with_1_mol_per_L_of_etchant": {"ωB97M-V": 3.1, "PBE0-D3(BJ)": 1.1, "r²SCAN-D4": 3.4, "LC-ωPBE-D3(BJ)": 2.1, "ωB97M-V in C-PCM": 1.1}, "log10_of_the_dilute_rate_constant_from_the_separate_reactants_by_ωB97M-V_L_per_mol_s": 3.1}, {"celsius": 80, "barrier_by_ωB97M-V_kJ_per_mol": 69.0, "log10_of_the_rate_per_second_with_1_mol_per_L_of_etchant": {"ωB97M-V": 2.7, "PBE0-D3(BJ)": 1.6, "r²SCAN-D4": 3.9, "LC-ωPBE-D3(BJ)": 1.8, "ωB97M-V in C-PCM": 1.2}}], "net_reaction": {"about": "That bond's reaction with the neutral reagent, between separate molecules in the continuum with no explicit water, each at 1 mol/L but for water, which is pure. Against eight measured equilibria, ωB97M-V's net reactions are 28 kJ/mol (109%) too favourable for the four in which HF replaces a borate's OH, and 6 (47%) off on average for the rest.", "smiles": "N[Si](O)(O)N([SiH3])[SiH3] + OO >> N[Si](O)(O)OO + [SiH3]N[SiH3]", "free_energy_at_25_C_kJ_per_mol": {"ωB97M-V": -19.6, "PBE0-D3(BJ)": -16.1, "r²SCAN-D4": -26.3, "LC-ωPBE-D3(BJ)": -11.5, "CCSD(T)": -20.1, "ωB97M-V in C-PCM": -22.0}, "energy_without_thermal_terms_by_ωB97M-V_kJ_per_mol": -10.7}, "other_saddles_or_held_points": {"about": "These are the structures' own B3LYP-D4 energies, with no thermal terms, above the reactants' complex. None is on the paths above.", "list": [{"between": ["the reactants' complex", "an adduct"], "is_a_saddle": true, "energy_kJ_per_mol": 50.8, "changing_bonds_ang": ["Si–O 2.33"]}, {"between": ["the products' complex", "an adduct"], "is_a_saddle": true, "energy_kJ_per_mol": 86.3, "changing_bonds_ang": ["Si–N 2.49", "N–H 1.52", "O–H 1.05"]}]}, "starts_in_the_search": 8608, "series": ["Si–N(SiH₃)₂, with NH₂ or OH on the centre, in which what changes is the number of OH groups on the centre", "Si(NH₂)(OH)₂–N(SiH₃)₂ with each etchant"], "structures_ang": {"the separate cluster": ["N -1.350 0.827 1.599", "Si -0.063 -0.157 1.097", "O -0.504 -1.651 1.643", "O 1.455 0.200 1.646", "N 0.132 -0.035 -0.611", "Si -1.292 -0.124 -1.620", "Si 1.706 0.233 -1.321", "H -1.839 0.652 2.474", "H -1.383 1.812 1.344", "H 0.151 -2.362 1.593", "H 1.636 0.141 2.595", "H -2.321 -0.958 -0.956", "H -0.936 -0.737 -2.922", "H -1.872 1.218 -1.885", "H 1.525 0.271 -2.794", "H 2.655 -0.857 -0.986", "H 2.299 1.524 -0.896"], "the reactants' complex": ["N -0.821 2.086 -1.718", "Si -0.483 1.069 -0.377", "O -0.787 1.801 1.091", "O -1.319 -0.297 -0.480", "N 1.255 0.851 -0.393", "Si 2.154 1.080 1.073", "Si 2.018 0.453 -1.901", "O -2.170 -0.128 2.546", "O -2.918 -0.766 1.487", "O -0.002 -2.465 0.258", "O -1.855 -1.277 -2.891", "O -0.254 -1.963 2.909", "H -1.781 2.170 -2.049", "H -0.337 2.977 -1.812", "H -1.265 1.222 1.727", "H -1.465 -0.808 2.760", "H 2.165 2.493 1.531", "H 1.638 0.245 2.188", "H 3.563 0.684 0.817", "H 1.121 -0.394 -2.725", "H 2.375 1.654 -2.703", "H 3.273 -0.299 -1.644", "H -2.329 -0.587 0.668", "H 0.906 -2.398 -0.072", "H -0.465 -1.634 -0.071", "H -1.650 -0.894 -1.989", "H -1.020 -1.201 -3.376", "H -0.086 -2.187 1.954", "H 0.542 -1.486 3.192"], "saddle 1": ["N 0.960 -0.425 0.524", "Si -0.662 0.138 0.260", "O -1.369 1.094 1.420", "O -1.037 0.449 -1.318", "N -1.622 -1.327 0.500", "Si -2.148 -1.740 2.098", "Si -2.032 -2.284 -0.885", "O 1.211 1.183 -2.858", "O 2.028 2.067 -2.049", "O 2.051 -1.186 -1.918", "O 1.995 2.646 2.197", "O 0.615 2.204 0.010", "H 1.029 -1.244 1.128", "H 1.643 0.270 0.820", "H -0.874 1.918 1.550", "H -0.327 0.860 -1.857", "H -1.081 -1.461 3.093", "H -2.468 -3.190 2.156", "H -3.368 -1.006 2.528", "H -0.856 -2.537 -1.755", "H -2.542 -3.599 -0.413", "H -3.101 -1.685 -1.727", "H 1.454 2.143 -1.161", "H 1.469 2.514 1.343", "H 1.684 -0.971 -1.010", "H 2.749 3.197 1.943", "H 1.584 0.285 -2.631", "H 0.006 2.929 -0.192", "H 3.011 -1.241 -1.798"], "intermediate 1": ["N 0.925 -0.890 0.770", "Si -0.165 0.287 0.032", "O -0.098 0.664 -1.619", "O -1.336 -1.036 -0.390", "N -1.382 1.136 1.014", "Si -3.063 0.951 0.650", "Si -0.837 2.160 2.298", "O -0.471 -3.011 -1.927", "O 0.382 -2.369 -2.901", "O 3.492 0.873 -0.813", "O 2.472 -1.792 -1.297", "O 1.077 1.534 0.344", "H 0.505 -1.735 1.153", "H 1.603 -0.522 1.436", "H -0.681 0.113 -2.160", "H -1.644 -1.542 0.376", "H -3.669 -0.314 1.148", "H -3.346 1.056 -0.804", "H -3.807 2.058 1.313", "H -0.367 3.506 1.871", "H -1.987 2.398 3.216", "H 0.231 1.529 3.113", "H 1.212 -2.193 -2.375", "H 2.990 -2.558 -1.006", "H 2.640 1.134 -0.379", "H 1.918 -1.513 -0.495", "H -0.809 -2.239 -1.372", "H 0.884 2.366 -0.110", "H 3.329 -0.051 -1.083"], "saddle 2": ["N 0.869 -1.162 0.571", "Si -0.236 0.236 0.158", "O -0.151 1.107 -1.287", "O -1.380 -0.871 -0.638", "N -1.379 0.732 1.407", "Si -0.766 1.355 2.907", "Si -3.082 0.617 1.094", "O 2.952 -0.876 -0.798", "O 3.441 0.387 -0.245", "O 2.069 -0.539 -3.260", "O -0.370 -1.912 -3.014", "O 1.080 1.253 0.802", "H 0.456 -2.089 0.458", "H 1.227 -1.102 1.528", "H -0.767 0.793 -1.964", "H -1.646 -1.639 -0.114", "H -0.280 2.758 2.843", "H 0.314 0.505 3.467", "H -1.880 1.339 3.894", "H -3.626 -0.764 1.194", "H -3.795 1.433 2.114", "H -3.449 1.166 -0.235", "H 2.616 0.797 0.136", "H -0.741 -1.561 -2.172", "H 2.705 -0.983 -3.840", "H 0.487 -1.441 -3.122", "H 1.912 -1.090 -0.135", "H 0.971 2.188 0.580", "H 2.448 -0.636 -2.332"], "intermediate 2": ["N 1.490 -0.114 1.782", "Si 0.334 -0.899 0.243", "O 1.347 -2.221 0.481", "O 0.772 0.437 -0.670", "N -0.588 -1.646 -1.155", "Si -2.153 -2.277 -0.819", "Si 0.020 -1.488 -2.756", "O -1.842 1.667 0.967", "O -1.662 1.903 -0.471", "O 0.195 2.753 2.059", "O 2.186 2.603 0.259", "O -0.970 -0.742 1.259", "H 1.444 -0.742 2.587", "H 1.147 0.799 2.097", "H 1.121 -2.944 -0.123", "H 1.373 1.134 -0.318", "H -2.629 -3.018 -2.023", "H -2.161 -3.247 0.309", "H -3.198 -1.255 -0.538", "H -0.523 -2.569 -3.626", "H 1.503 -1.604 -2.782", "H -0.331 -0.205 -3.429", "H -0.812 1.448 -0.667", "H 1.467 2.805 0.916", "H -0.067 3.588 2.474", "H 2.481 -0.004 1.552", "H 2.106 3.285 -0.425", "H -1.391 0.190 1.190", "H -0.658 2.362 1.626"], "saddle 3": ["N -0.426 1.587 0.460", "Si 0.124 -0.200 -0.129", "O 1.479 0.059 0.910", "O 0.403 -1.908 -0.296", "N 0.776 0.410 -1.682", "Si 2.385 1.031 -1.725", "Si -0.249 0.346 -3.069", "O -0.887 -0.690 2.216", "O 0.149 -0.408 3.212", "O -0.937 -3.256 1.768", "O -2.538 1.203 2.742", "O -1.531 -0.417 -0.472", "H -0.955 2.058 -0.278", "H 0.373 2.184 0.683", "H 2.090 -0.688 0.965", "H 1.330 -2.164 -0.400", "H 2.707 1.453 -3.114", "H 3.408 0.028 -1.324", "H 2.570 2.223 -0.854", "H -0.803 -1.011 -3.313", "H -1.401 1.285 -2.987", "H 0.534 0.727 -4.275", "H 0.870 -0.117 2.609", "H -1.939 0.395 2.548", "H -0.441 -3.129 0.935", "H -1.035 1.562 1.287", "H -3.332 1.061 2.207", "H -1.746 -1.334 -0.688", "H -0.978 -2.291 2.064"], "intermediate 3": ["N -0.550 2.155 0.252", "Si -0.189 0.203 0.082", "O 1.282 0.563 1.014", "O 0.113 -1.539 0.048", "N 0.636 0.533 -1.545", "Si 2.274 1.047 -1.577", "Si -0.326 0.385 -2.963", "O -1.134 0.004 1.678", "O -0.346 0.046 2.908", "O 0.484 -2.689 2.466", "O -2.686 -2.159 2.009", "O -1.776 0.098 -0.648", "H -1.153 2.480 -0.507", "H 0.307 2.712 0.215", "H 1.868 -0.204 1.062", "H 0.669 -1.776 -0.706", "H 2.713 1.226 -2.990", "H 3.230 0.075 -0.976", "H 2.511 2.359 -0.911", "H -1.382 1.424 -3.120", "H 0.559 0.547 -4.155", "H -0.973 -0.945 -3.132", "H 0.518 0.360 2.530", "H -2.037 -2.862 2.162", "H 0.397 -2.372 1.529", "H -1.025 2.385 1.128", "H -2.119 -1.353 1.866", "H -2.086 -0.816 -0.675", "H 0.222 -1.888 2.957"], "saddle 4": ["N -0.274 1.846 1.883", "Si -0.550 0.567 0.398", "O -2.161 1.154 0.095", "O 0.072 1.718 -0.763", "N -0.548 -0.836 -1.024", "Si -0.744 -0.193 -2.659", "Si -1.360 -2.333 -0.554", "O 1.108 -0.006 0.851", "O 1.794 -0.747 -0.211", "O 1.547 -1.461 3.024", "O 2.933 1.303 -1.302", "O -1.216 -0.579 1.545", "H -1.165 2.112 2.309", "H 0.177 2.707 1.563", "H -2.172 1.844 -0.580", "H 1.037 1.692 -0.887", "H 0.550 0.288 -3.188", "H -1.188 -1.314 -3.531", "H -1.784 0.853 -2.754", "H -2.773 -2.122 -0.170", "H -0.600 -3.052 0.487", "H -1.380 -3.220 -1.752", "H 0.580 -0.987 -0.861", "H 2.568 0.449 -0.886", "H 1.354 -0.918 2.206", "H 0.310 1.457 2.628", "H 3.534 1.672 -0.640", "H -2.161 -0.429 1.680", "H 2.512 -1.464 3.094"], "intermediate 4": ["N 1.659 -0.718 2.109", "Si 0.500 -0.604 0.503", "O 0.402 -2.330 0.375", "O -0.939 -0.590 1.501", "N -0.752 -0.451 -1.197", "Si -0.626 -1.885 -2.247", "Si -2.412 0.037 -0.769", "O 0.466 1.180 0.628", "O 1.513 1.912 -0.105", "O 0.454 2.417 2.982", "O 0.358 2.011 -2.370", "O 1.880 -0.586 -0.508", "H 1.125 -0.816 2.977", "H 2.245 0.114 2.210", "H -0.346 -2.687 0.871", "H -1.107 0.252 1.943", "H -1.471 -2.968 -1.703", "H -1.192 -1.502 -3.570", "H 0.766 -2.312 -2.462", "H -3.098 0.374 -2.049", "H -2.432 1.248 0.069", "H -3.145 -1.097 -0.172", "H -0.333 2.687 -2.329", "H 0.840 2.048 -1.451", "H 1.131 3.105 2.912", "H 2.288 -1.523 2.049", "H -0.346 0.358 -1.711", "H 2.106 0.373 -0.585", "H 0.468 1.954 2.097"], "saddle 5": ["N 1.677 -0.450 2.231", "Si 0.545 -0.498 0.642", "O 0.411 -2.213 0.629", "O -0.924 -0.391 1.564", "N -0.821 -0.493 -1.276", "Si -0.661 -2.020 -2.140", "Si -2.447 0.069 -0.896", "O 0.477 1.274 0.537", "O 1.560 1.935 -0.208", "O 0.381 2.741 2.768", "O 0.398 1.929 -2.490", "O 1.881 -0.581 -0.408", "H 1.132 -0.423 3.098", "H 2.287 0.373 2.235", "H -0.371 -2.520 1.106", "H -1.169 0.508 1.818", "H -1.462 -3.054 -1.450", "H -1.230 -1.866 -3.510", "H 0.747 -2.430 -2.293", "H -3.178 0.344 -2.165", "H -2.417 1.328 -0.126", "H -3.189 -0.995 -0.186", "H 0.911 1.980 -1.596", "H 1.070 1.722 -3.156", "H 0.406 2.185 1.940", "H 2.284 -1.272 2.282", "H -0.340 0.264 -1.798", "H 2.118 0.367 -0.568", "H -0.077 2.186 3.415"], "the products' complex": ["N -1.858 1.690 2.102", "Si -0.019 1.016 1.732", "O -0.150 1.886 0.311", "O -0.717 -0.501 1.817", "N -0.287 -0.851 -1.633", "Si -1.680 0.114 -1.935", "Si 0.287 -2.252 -2.448", "O 1.642 0.503 1.530", "O 1.852 -0.301 0.313", "O 1.220 -2.528 1.407", "O 2.195 1.672 -1.288", "O 0.397 1.811 3.158", "H -1.896 2.712 2.135", "H -2.227 1.346 2.992", "H 0.648 1.889 -0.257", "H -0.096 -1.253 1.717", "H -1.362 1.478 -2.433", "H -2.463 -0.576 -2.994", "H -2.554 0.263 -0.743", "H -0.676 -2.618 -3.515", "H 0.434 -3.410 -1.522", "H 1.624 -2.038 -3.068", "H 0.340 -0.538 -0.869", "H 2.148 0.824 -0.719", "H 0.920 -3.151 0.729", "H -2.508 1.390 1.371", "H 1.892 1.399 -2.166", "H 1.336 1.731 3.382", "H 1.556 -1.710 0.892"]}, "run_times": ["search by a learned potential (OrbMol-v2) plus a model of solvation (29 atoms): 841 s on 32 vCPUs (Intel Xeon).", "convergence of saddles, with the descents to their ends, by B3LYP-D4 in C-PCM water, in PySCF, 8 runs (29 atoms): 510 to 1,656 s each on 8 vCPUs (Intel Xeon).", "relaxation of the lowest candidates by B3LYP-D4 in C-PCM water, in PySCF, 7 runs (17 to 29 atoms): 175 to 734 s each on 8 vCPUs (AMD EPYC, Intel Xeon).", "vibrations by B3LYP-D4 in C-PCM water, in PySCF, 11 runs (29 atoms): 618 to 1,103 s each on 32 vCPUs (AMD EPYC, Intel Xeon).", "def2-TZVPD single points in PySCF, in four functionals in SMD water, and in ωB97M-V also in C-PCM and a vacuum, 13 runs (29 atoms): 535 to 936 s each on 8 vCPUs (AMD EPYC, Intel Xeon).", "search by a learned potential (OrbMol-v2) plus a model of solvation, 3 runs (11 to 17 atoms): 45 to 329 s each on 16 vCPUs (AMD EPYC).", "vibrations by B3LYP-D4 in C-PCM water, in PySCF (17 atoms): 204 s on 16 vCPUs (AMD EPYC).", "relaxation of the lowest candidates by B3LYP-D4 in C-PCM water, in PySCF, 4 runs (4 to 12 atoms): 19 to 139 s each on 4 vCPUs (AMD EPYC).", "vibrations by B3LYP-D4 in C-PCM water, in PySCF, 4 runs (4 to 12 atoms): 13 to 206 s each on 4 vCPUs (AMD EPYC).", "search by a learned potential (OrbMol-v2) plus a model of solvation, 2 runs (4 to 10 atoms): 60 to 133 s each on 4 vCPUs (AMD EPYC).", "def2-TZVPD single points in PySCF, in four functionals in SMD water, and in ωB97M-V also in C-PCM and a vacuum, 5 runs (4 to 17 atoms): 22 to 252 s each on 4 vCPUs (AMD EPYC, Intel Xeon)."]}